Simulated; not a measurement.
{"formula": "Ca3WO5Cl2", "space_group": "Pnma", "property": "spin–orbit splittings at the band edges", "method": {"name": "r²SCAN with spin–orbit coupling", "program": "dft", "known_error": "In our tests on 11 semiconductors with no atom heavier than tellurium, r²SCAN's split-off energies were typically 5% under the measured ones (in Carrier and Wei, arXiv:cond-mat/0403409), while its gaps are usually too narrow, and its spin splittings have had only one test against measurement (Sakano et al., arXiv:1205.3005)."}, "notes": ["The bands, and so the gap, were made self-consistent with spin–orbit coupling, with no atom moved.", "The crystal has an inversion, which with time reversal keeps every level twofold, so no band's spins are split.", "The remaining notes are on the crystal's structure and ground state.", "In a wide-gap oxide of Ti, V, Nb, Ta, Mo or W, the gap in r²SCAN is typically 0 to 15% below the measured edge of absorption, by our tests."], "structure": {"cell": {"a": 11.822, "b": 5.588, "c": 11.127}, "sites": [["Ca", "4c", 0.1394, 0.25, 0.1654], ["Ca", "4c", 0.1659, 0.25, 0.6686], ["Ca", "4c", 0.3403, 0.25, 0.9189], ["W", "4c", 0.3092, 0.25, 0.4148], ["O", "4c", 0.456, 0.25, 0.4101], ["O", "8d", 0.2357, 0.5181, 0.0315], ["O", "8d", 0.2403, 0.5228, 0.8001], ["Cl", "4c", 0.0236, 0.25, 0.4153], ["Cl", "4c", 0.4659, 0.25, 0.7122]], "relaxed_in": "r²SCAN", "starting_structure": "a calculated one from the Materials Project"}, "values": {"r²SCAN_gap_without_the_coupling_eV": 3.92, "r²SCAN_gap_with_the_coupling_eV": 3.9, "valence_top_at": "Γ", "conduction_bottom_at": "Γ", "valence_spin_splitting_meV": 0, "valence_spin_splitting_coefficient_α_eV_Å": 0, "conduction_spin_splitting_meV": 0, "conduction_spin_splitting_coefficient_α_eV_Å": 0}, "ground_state": {"method": "r²SCAN", "program": "dft", "energy_above_hull_meV_per_atom": 0, "magnetic_order": "none"}, "notes_on_the_results": {"notes": ["Without the coupling, neither edge is a threefold level that lies clear of the other bands, so no split-off energy is given."]}, "run_times": {"this_property": ["r²SCAN+SOC single point with band energies (44 atoms, 12 k-points, with a search for the band edges over many further k-points): 63 s on 16 vCPUs (AMD EPYC)."]}}